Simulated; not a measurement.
{"formula": "PbAmI4", "space_group": "C2/m", "property": "orbital make-up of the electronic states", "method": {"name": "r²SCAN+rVV10, with Löwdin's projections of the states", "program": "our DFT code", "known_error": "In our tests on 61 crystals, our DFT code and VASP agreed within 0.05 eV on a centre and 1 point on a share nine times in ten, but another choice of orbitals often changes a share by 10 to 60% of itself, and typically moves a centre by 0.1 eV, or by 0.3 for an early metal's d and 0.7 for a metal's p."}, "notes": ["Our DFT code projects the states on free atoms' orbitals, made orthogonal by Löwdin's method, and our own script averages over energy, so counts and shares are approximate.", "A shell's centre is the mean energy of the middle 80% of its filled states, over all its element's atoms, and its marks are the means around their 10% and 90% points. Its count includes its share of the bonds, so a formally empty shell has one too.", "Energies are from the valence-band top, and states are counted down to −12 eV, or −17 for Pb 6s, Pb 6p, Am 6d and I 5p. A shell may have gaps between its marks, so its centre is a mean and needn't be a level. Weight in a distant band can pull a mark far out, and the centre too.", "In reality the 5f states of Am are much changed by spin–orbit coupling and by correlation, which are left out, so their figures are only a rough guide.", "The shares of the highest filled and the lowest empty state are means over any states that are degenerate with them. Those within 0.3 eV can differ, since a flatter band nearby can outweigh that state.", "The rest of the states lies in shells that aren't named, such as most elements' outer s, or in no orbital, as between the atoms. Most metals' empty p shells aren't projected on, so their neighbours' counts and shares take in part of that weight.", "The d shell of Am is wide enough to take in part of the neighbours' states, so its weight in the filled states can be too high.", "These states are calculated without spin–orbit coupling, which would split I 5p and Pb 6p, and could mix or swap the make-up of the band edges.", "The remaining notes are on the crystal's structure and ground state.", "Nearly all the compounds of Am from which the hull is built are copies of like elements' compounds, so a missing competing phase is likelier than usual.", "A partly filled 5f shell has several states in r²SCAN, and a calculation can end in one that is up to 0.1 eV per atom above the lowest, with another gap and another ranking of the magnetic orders. In our tests against measurement, r²SCAN bound trivalent americium too weakly, by about 0.8 eV for each Am atom, and tetravalent by 0.4. So it can make americium divalent where it really isn't.", "The ground state's moments on americium are the spins alone, without the orbital moments that spin–orbit coupling brings. In trivalent americium, the usual kind, the orbital moment cancels the spin, so americium may really have no moment.", "r²SCAN puts the filled 5f levels of americium too high and the empty ones too low, so the real gap may be much wider than r²SCAN's, as it was by 1.5 to 2 eV in our tests of three dioxides.", "With spin–orbit coupling a gap in r²SCAN+rVV10 is usually too narrow, so it needn't be nearer the real one than the gap without.", "r²SCAN+rVV10 can choose the wrong magnetic order, or give one to a crystal that really has none."], "caution": "The crystal's structure or ground state is in some doubt; see the notes after the results.", "values": {"filled_shells": {"Pb 6s": {"electrons_per_atom": 2.0, "centre_eV": -8.98, "lower_mark_eV": -10.6, "upper_mark_eV": -3.2}, "Pb 6p": {"electrons_per_atom": 1.6, "centre_eV": null, "lower_mark_eV": null, "upper_mark_eV": -3.7}, "Am 6d": {"electrons_per_atom": 1.5, "centre_eV": null, "lower_mark_eV": null, "upper_mark_eV": -3.0}, "Am 5f": {"electrons_per_atom": 7.0, "centre_eV": -0.24, "lower_mark_eV": -0.4, "upper_mark_eV": -0.2}, "I 5p": {"electrons_per_atom": 5.2, "centre_eV": -3.77, "lower_mark_eV": -4.9, "upper_mark_eV": -2.9}}, "shares_within_0.3_eV_of_the_valence_band_top_percent": {"Am 5f": 97, "I 5p": 2}, "shares_within_0.3_eV_of_the_conduction_band_bottom_percent": {"Pb 6p": 71, "I 5p": 13, "Am 6d": 2, "Am 5f": 2, "the rest": 12}, "shares_of_the_highest_filled_state_percent": {"Am 5f": 92, "I 5p": 8}, "shares_of_the_lowest_empty_state_percent": {"Pb 6p": 74, "I 5p": 9, "Am 5f": 3, "the rest": 13}}, "structure": {"cell": {"a": 16.114, "b": 4.571, "c": 7.96, "beta": 119.44}, "sites": [["Pb", "2a", 0, 0, 0], ["Am", "2d", 0, 0.5, 0.5], ["I", "4i", 0.1317, 0, 0.7973], ["I", "4i", 0.3674, 0, 0.6994]], "relaxed_in": "r²SCAN+rVV10", "starting_structure": "a guess, made by putting other elements into another crystal's structure, with its cell estimated from like compounds, by learned potentials and a fit to DFT's volumes"}, "ground_state": {"method": "r²SCAN+rVV10", "program": "our DFT code", "energy_above_hull_meV_per_atom": 7, "magnetic_order": "antiferromagnetic", "kind_of_order_is_decided_in_this_method": false}, "notes_on_the_results": {"notes": ["Part of Pb 6p lies far down, among the s bands, which pull its lower mark down to −12.5 eV, and can pull its centre too, which comes out at −5.22 eV, so neither is given as a value.", "Part of Am 6d lies far down, among the s bands, which pull its lower mark down to −14.0 eV, and can pull its centre too, which comes out at −5.92 eV, so neither is given as a value.", "The remaining notes are on the crystal's structure and ground state.", "The magnetic order is undecided, since the lowest states are too close to rank with confidence."]}, "run_times": {"this_property": ["Our DFT code, r²SCAN+rVV10 single point with density of states (12 atoms, 7×7×7 k-mesh, 13×13×13 k-mesh for the density of states, spin-polarised): 4.7 min on 16 vCPUs (AMD EPYC)."]}}